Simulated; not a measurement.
{"formula": "Ca2SbBr", "space_group": "C2/c", "property": "band gap", "method": {"name": "HSE06, without phonons or spin–orbit coupling, but for the values that name the coupling", "program": "dft", "known_error": "In our tests on 150 semiconductors to which it gave 1 to 4 eV, HSE06 missed the measured gap by 0.3 eV on average, and was up to about 1 eV too narrow in ionic ones."}, "notes": ["The change that spin–orbit coupling makes to the gap is from HSE06 made self-consistent with it.", "In our tests on 16 gaps under 4 eV, HSE06 with the coupling was 0.2 eV narrower than measured on average, and it can be 1 eV narrower in an ionic crystal.", "Coordinates of k are in the reciprocal axes of the conventional cell."], "values": {"band_gap_eV": 1.66, "gap_type": "direct", "valence_top_at": "Γ", "conduction_bottom_at": "Γ", "least_direct_gap_eV": 1.66, "band_gap_with_spin_orbit_eV": 1.58, "least_direct_gap_with_spin_orbit_eV": 1.58}, "structure": {"cell": {"a": 8.818, "b": 17.66, "c": 7.719, "beta": 124.3}, "sites": [["Ca", "8f", 0.2402, 0.0618, 0.2291], ["Ca", "8f", 0.2423, 0.1872, 0.7703], ["Sb", "4e", 0, 0.6824, 0.25], ["Sb", "4e", 0, 0.9425, 0.25], ["Br", "4e", 0, 0.1949, 0.25], ["Br", "4e", 0, 0.4304, 0.25]], "relaxed_in": "r²SCAN+rVV10", "starting_structure": "a calculated one from the Alexandria database"}, "ground_state": {"method": "r²SCAN+rVV10", "program": "dft", "energy_above_hull_meV_per_atom": 30, "band_gap_eV": 1.29, "band_gap_with_spin_orbit_eV": 1.22, "magnetic_order": "none"}, "notes_on_the_results": {"notes": ["The conduction bands are as low at the zone-boundary point k = (0, 1, 0.5), to within 0.01 eV."]}, "run_times": {"this_property": ["HSE06 single point with band energies (16 atoms, 36 k-points, bands at 5 k-points): 33 s on 32 vCPUs (Intel Xeon).", "HSE06 single point with band energies (16 atoms, 12 k-points, bands at 1 k-point): 37 s on 16 vCPUs (Intel Xeon).", "HSE06+SOC single point with band energies (16 atoms, 12 k-points, bands at 1 k-point): 62 s on 32 vCPUs (Intel Xeon).", "Together these used 61 vCPU-minutes."]}}